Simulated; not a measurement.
{"formula": "Cr2N", "space_group": "Pbcn", "property": "altermagnetism and spin splitting", "method": {"name": "r²SCAN", "program": "dft", "known_error": "Its classing of a given order agreed with a second analysis for all 137 antiferromagnets in our tests, so it is as sure as the calculated order and structure."}, "notes": ["The remaining notes are on the crystal's structure and ground state.", "r²SCAN can give a metal moments that are too large, or that the real one lacks, and can choose the wrong order.", "r²SCAN puts the magnetic metals Cr, Fe and Co too low in energy beside many of their compounds, so this crystal's energy above the hull may be too high."], "caution": "The crystal's structure or ground state is in some doubt; see the notes after the results.", "structure": {"cell": {"a": 4.529, "b": 5.608, "c": 4.928}, "sites": [["Cr", "8d", 0.2396, 0.1234, 0.0763], ["N", "4c", 0, 0.3738, 0.25]], "relaxed_in": "r²SCAN", "starting_structure": "a calculated one from the Alexandria database"}, "values": {"is_altermagnet": false, "largest_spin_moment_within_a_sphere_μB": 2.09, "best_other_order_less_best_altermagnet_meV_per_magnetic_atom": -194}, "ground_state": {"method": "r²SCAN", "program": "dft", "energy_above_hull_meV_per_atom": 127, "magnetic_order": "antiferromagnetic"}, "notes_on_the_results": {"notes": ["In the calculated order, spins are opposed in all of the Cr–Cr pairs at 2.68 Å and in 2/3 at 2.77 Å. The real crystal's pattern can be another.", "It isn't an altermagnet, since an inversion takes one spin's atoms to the other's, which makes the two spins' bands the same at every k-point. Of the orders that were searched, the best altermagnet lies 194 meV per Cr higher. That compares the best order of each sort on the structure and k-points of the search's rougher runs, and so leaves out what each gains by relaxing.", "The remaining notes are on the crystal's structure and ground state.", "The ground state's bands, in r²SCAN, touch or overlap only slightly, and that functional can close a real gap."]}}